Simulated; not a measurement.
{"formula": "MnAs4", "space_group": "C2/m", "property": "relaxed structure and formation energy", "method": {"name": "r²SCAN", "program": "dft", "known_error": "On magnetic metals in our tests, it missed measured formation enthalpies by 0.08 eV per atom and volumes by 2% on average. Its competing phases and elements may have used any of our builds. Put on one zero, their energies agreed within 0.13 meV per atom in nine of ten, but about one magnetic run in fifty ended in another state."}, "notes": ["A learned potential took the relaxation's first steps, and DFT finished it. No distortion of lower symmetry was looked for, except any that an order of spins or orbitals brings, so the crystal may be unstable against one.", "The hull is built from a list of measured and predicted phases of these elements, in the same method. Most of those were relaxed by a learned potential and then loosely by DFT, which in a few left the potential's cell as it was.", "In our tests the cohesive energies of 22 transition metals missed by 0.4 eV per atom on average, and a compound carries its elements' errors in proportion.", "The states at the Fermi level are averaged over about 0.1 eV.", "A label such as As1 counts that element's sites, in the structure's order.", "The formation energy is relative to antiferromagnetic δ-Mn (lower in r²SCAN than its usual form) and black As (not its usual form).", "r²SCAN can give a metal moments that are too large, or that the real one lacks, and can choose the wrong order."], "caution": "Some of these results are doubtful; see the notes after them.", "values": {"formation_energy_eV_per_atom": -0.103, "energy_above_hull_meV_per_atom": 76, "cohesive_energy_eV_per_atom": 3.04, "band_gap_eV": 0.0, "states_at_fermi_level_per_eV_per_atom": 0.4, "unenhanced_sommerfeld_coefficient_mJ_per_K2_per_mol_of_atoms": 0.95, "density_g_per_cm3": 5.54, "volume_Å3_per_atom": 21.26, "magnetic_order": "antiferromagnetic", "kind_of_order_is_decided_in_this_method": true, "net_moment_μB_per_formula_unit": 0.0, "dimensions_of_bonding": 3, "is_polar": false, "nearest_neighbours_Å": {"As–As": 2.45, "Mn–As": 2.55}, "neighbours": {"Mn": "6 As (4 at 2.55 and 2 at 2.62 Å) [MnAs₆ octahedron, angles 81 to 99°]", "As1": "3 As (1 at 2.45 and 2 at 2.55 Å) and 1 Mn at 2.62 Å", "As2": "2 As at 2.45 and 2.52 Å and 2 Mn at 2.55 Å"}, "shortest_distances_of_other_pairs_Å": {"Mn–Mn": 3.88}, "lowest_mixture_of_other_formulas": [{"formula": "As", "share_of_atoms": 0.6}, {"formula": "MnAs", "space_group": "P6_3/mmc", "share_of_atoms": 0.4, "formation_energy_eV_per_atom": -0.446, "structure_is_from": "the Materials Project"}], "energy_above_that_mixture_meV_per_atom": 76}, "structure": {"cell": {"a": 10.882, "b": 3.878, "c": 5.25, "beta": 106.35}, "sites": [["Mn", "2a", 0, 0, 0], ["As", "4i", 0.2292, 0, 0.3358], ["As", "4i", 0.4402, 0, 0.257]], "relaxed_in": "r²SCAN", "before_relaxation": {"source": "a calculated one from the Alexandria database", "space_group": "P-1", "cell": {"a": 5.591, "b": 6.297, "c": 6.326, "alpha": 68.77, "beta": 63.88, "gamma": 85.42}, "sites": [["Mn", "2i", 0.001, 0.2234, 0.2851], ["As", "2i", 0.1162, 0.6429, 0.0725], ["As", "2i", 0.1239, 0.1621, 0.6132], ["As", "2i", 0.4341, 0.7005, 0.4607], ["As", "2i", 0.4407, 0.1975, 0.9991]]}}, "notes_on_the_results": {"notes": ["The crystal's relaxation began in space group P-1 with 10 atoms in the primitive cell, and ended within 0.03 Å of the higher symmetry of space group C2/m.", "Through its 6 As, Mn shares edges with 2 Mn.", "Another structure of this formula, one built by analogy with a form of MnP₄, in space group C2/c, lies 3 meV per atom above the crystal, which counts as a tie, and has nearly the same volume."]}, "run_times": {"relaxation_and_ground_state": ["The learned potential PET-OMat, first guess at the structure, which DFT may not use (10 atoms): 11 s on 4 vCPUs (AMD EPYC).", "r²SCAN single point, 6 runs (10 atoms): from 11 s (120 k-points, light settings) to 18 s (48 k-points, spin-polarised) on 4 vCPUs (AMD EPYC), summing to 83 s.", "r²SCAN single point, 40 runs: from 9 s (10 atoms, 216 k-points) to 45 s (20 atoms, 240 k-points, spin-polarised) on 16 vCPUs (AMD EPYC), summing to 13 min.", "r²SCAN relaxation, 15 runs: from 14 s (10 atoms, 120 k-points, 7 steps) to 1.8 min (10 atoms, 216 k-points, spin-polarised, 15 steps) on 16 vCPUs (AMD EPYC), summing to 16 min.", "r²SCAN single point with band energies (10 atoms, 504 k-points, bands at 559 k-points, spin-polarised): 53 s on 16 vCPUs (AMD EPYC).", "Together these used 8.1 vCPU-hours."]}}